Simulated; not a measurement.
{"formula": "CsKMoBr6", "space_group": "P312", "property": "electric field gradients and quadrupole couplings", "method": {"name": "r²SCAN+U+rVV10 (U = 2.7 eV on Mo)", "program": "dft", "known_error": "In our tests on 74 crystals, none a known magnet or with a U, 83 quadrupole couplings lay typically 10% from the measured ones, but small ones can be far off, and in four salts with nearly degenerate d orbitals Fe's Mössbauer splittings were mostly 1.6 to 3 times too large."}, "notes": ["The gradients are for atoms at rest. Vzz is the tensor's principal value of largest size. A coupling is the size of eQVzz/h, for the isotope's tabulated quadrupole moment Q (Stone, IAEA, INDC(NDS)-0833, 2021).", "The gradients are those of the magnetic state, whose order, uneven filling of the orbitals or slight distortion can give a site a gradient or an asymmetry that the structure's symmetry forbids. Where it makes a site's atoms differ, the largest is given. An NQR line leaves out the hyperfine field of that order, which would split it.", "The remaining notes are on the crystal's structure and ground state.", "r²SCAN+U+rVV10 can choose the wrong magnetic order, or give one to a crystal that really has none."], "caution": "The crystal's structure or ground state is in some doubt; see the notes after the results.", "structure": {"cell": {"a": 7.86, "c": 6.81}, "sites": [["Cs", "1a", 0, 0, 0], ["K", "1d", "1/3", "2/3", 0.5], ["Mo", "1f", "2/3", "1/3", 0.5], ["Br", "6l", 0.4061, 0.0647, 0.7192]], "relaxed_in": "r²SCAN+U+rVV10 (U = 2.7 eV on Mo)", "starting_structure": "a calculated one from the Alexandria database"}, "values": {"sites": {"Cs": {"Vzz_1e21_V_per_m2": -0.36, "asymmetry": 0.0, "isotope": "133Cs", "quadrupole_coupling_size_MHz": 0.03, "highest_NQR_line_MHz": 0.006}, "K": {"Vzz_1e21_V_per_m2": 1.19, "asymmetry": 0.0, "isotope": "39K", "quadrupole_coupling_size_MHz": 1.73, "highest_NQR_line_MHz": 0.864}, "Mo": {"Vzz_1e21_V_per_m2": 14.4, "asymmetry": 0.0, "isotope": "95Mo", "quadrupole_coupling_size_MHz": 7.68, "highest_NQR_line_MHz": 2.3}, "Br": {"Vzz_1e21_V_per_m2": 28.3, "asymmetry": 0.23, "Vzz_axis": "towards a neighbouring Mo", "isotope": "79Br", "quadrupole_coupling_size_MHz": 211, "highest_NQR_line_MHz": 106}}}, "ground_state": {"method": "r²SCAN+U+rVV10", "program": "dft", "energy_above_hull_meV_per_atom": 123, "magnetic_order": "antiferromagnetic", "kind_of_order_is_decided_in_this_method": false}, "notes_on_the_results": {"notes": ["By Löwdin's projections, Br's p orbital along the axis of Vzz holds 1.64 electrons, and the two across it 1.89 each on average. These counts move charge from anions to cations, so they compare only between sites with like neighbours, and to about 0.03 electron. In our tests such counts followed large changes of a gradient, but not always those of about 10%.", "The remaining notes are on the crystal's structure and ground state.", "The magnetic order is undecided, since the lowest states are too close to rank with confidence.", "The gap depends on the order: in r²SCAN+U+rVV10 and on the same k-points, another state, with a net moment of 2.0 μB per formula unit, has a gap that is 0.20 eV narrower.", "The electrons with a U may settle in several states, and this is the lowest that a search found in this cell.", "The gap in r²SCAN+U+rVV10 may be too narrow, but a U on Mo or W can also open a gap in a crystal that is really a metal."]}, "run_times": {"this_property": ["r²SCAN+U+rVV10 single point with electric field gradients (18 atoms, 75 k-points, spin-polarised): 1.7 min on 16 vCPUs (Intel Xeon).", "r²SCAN+U+rVV10 single point (18 atoms, 75 k-points, spin-polarised): 42 s on 16 vCPUs (Intel Xeon).", "Together these used 38 vCPU-minutes."]}}